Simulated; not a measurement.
{"formula": "GeTeSe", "space_group": "Pmm2", "property": "Bader charges", "method": {"name": "r²SCAN+rVV10, with Bader's analysis of the density", "program": "our DFT code", "known_error": "In our tests on over 100 crystals, our DFT code's and VASP's mean charges of an element differed by 0.01 e in the median, and by about 0.3 e at most, in perchlorates, where our DFT code's match a calculation with all the electrons."}, "notes": ["A Bader charge is not an oxidation state: in a salt it's usually smaller, and in an alloy it also counts how the atoms share the space.", "Our own script averages the atoms' charges, and gives any maximum of the density on a bond between two like atoms of a non-metal or metalloid to those atoms.", "Electrons between the atoms, as in an electride, count as an atom's unless the density has a maximum there.", "The values leave out spin–orbit coupling."], "structure": {"cell": {"a": 3.701, "b": 3.928, "c": 5.898}, "sites": [["Ge", "1a", 0, 0, 0], ["Te", "1b", 0, 0.5, 0.2921], ["Se", "1c", 0.5, 0, 0.7395]], "relaxed_in": "r²SCAN+rVV10", "starting_structure": "a calculated one from the Alexandria database"}, "values": {"mean_charges_e": {"Ge": 0.68, "Te": -0.15, "Se": -0.53}, "mean_basin_volumes_Å3": {"Ge": 18.3, "Te": 36.0, "Se": 31.5}}, "ground_state": {"method": "r²SCAN+rVV10", "program": "our DFT code", "energy_above_hull_meV_per_atom": 71, "magnetic_order": "none"}, "run_times": {"this_property": ["Our DFT code, r²SCAN+rVV10 single point with Bader charges (3 atoms, 2,304 k-points): 35 s on 4 vCPUs (AMD EPYC)."]}}